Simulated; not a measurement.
{"formula": "Ca2Pt2Sn3", "space_group": "C2/m", "property": "plasma frequency and Fermi velocity", "method": {"name": "r²SCAN", "program": "The DFT code and BoltzTraP2 26.3.1", "known_error": "In our tests on 28 metals, its plasma frequencies missed the measured ones by 13% in the median and were mostly too high, most of all in the magnets Fe and FeSn, at 1.7 and 2.6 times the measured."}, "notes": ["BoltzTraP2 interpolated the bands from 1016 irreducible k-points. The sums over the Fermi surface are at 300 K, without spin–orbit coupling. The plasma frequency is Drude's, unscreened. All electrons are taken to have one mean free path λ, which isn't calculated. Correlations that make electrons heavier are left out."], "values": {"plasma_frequency_eV": 4.47, "rms_fermi_velocity_1e5_m_per_s": 6.61, "resistivity_times_mean_free_path_1e-16_ohm_m2": 17.2, "lowest_plasma_frequency_eV": 4.04, "highest_plasma_frequency_eV": 4.88, "resistivity_times_mean_free_path_along_best_axis_1e-16_ohm_m2": 14.5, "resistivity_times_mean_free_path_along_worst_axis_1e-16_ohm_m2": 21.3}, "structure": {"cell": {"a": 10.935, "b": 4.305, "c": 7.539, "beta": 114.59}, "sites": [["Ca", "4i", 0.3492, 0, 0.202], ["Pt", "4i", 0.3579, 0, 0.7708], ["Sn", "2a", 0, 0, 0], ["Sn", "4i", 0.1229, 0, 0.45]], "relaxed_in": "r²SCAN", "starting_structure": "a calculated one from the Alexandria database"}, "ground_state": {"method": "r²SCAN", "program": "dft", "energy_above_hull_meV_per_atom": 104, "magnetic_order": "none"}, "notes_on_the_results": {"notes": ["The plasma frequency is 4.88 eV at 15° from [101], 4.44 along b and 4.04 at 8° from [10−1], with a root mean square of 4.47. On their own k-mesh, these sums have 0.40 states per eV and atom at the Fermi level.", "The resistivity times λ is 14.5 × 10⁻¹⁶ Ω m² at 9° from [101], 17.2 along b and 21.3 at 14° from [10−1], with a harmonic mean of 17.2."]}, "run_times": {"this_property": ["r²SCAN single point with band energies, 5 runs (7 atoms, 288 k-points): from 9 s (bands at 134 k-points) to 18 s (bands at 320 k-points) on 16 vCPUs (AMD EPYC), summing to 67 s.", "BoltzTraP2, band interpolation and Boltzmann transport, 3 runs (7 atoms, 5 bands): from 7 s (352 irreducible k-points) to 13 s (1,016 irreducible k-points) on 4 vCPUs (AMD EPYC), summing to 28 s.", "Together these used 20 vCPU-minutes."]}}